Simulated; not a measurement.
{"formula": "PuSn3", "space_group": "Pm-3m", "property": "relaxed structure and formation energy", "method": {"name": "r²SCAN", "program": "dft", "known_error": "On compounds of Pa to Cm in our tests, with or without rVV10, it missed over 50 measured formation enthalpies by 0.07 to 0.08 eV per atom and 147 volumes by 2.2% on average."}, "notes": ["A learned potential took the relaxation's first steps, and DFT finished it. No distortion of lower symmetry was looked for, except any that an order of spins or orbitals brings, so the crystal may be unstable against one.", "The values with spin–orbit coupling rest on a further run, with no atom moved and the spins started along c. All the others leave it out. With Pa to Cm we haven't tested the coupling's effect on the formation energy, which can differ much between functionals.", "The hull is built from a list of measured and predicted phases of these elements, in the same method. Most of those were relaxed by a learned potential and then loosely by DFT, which in a few left the potential's cell as it was.", "In our tests the cohesive energies of Th to Cm missed by up to 1 eV per atom.", "The density takes Pu's mass number as 244.", "The states at the Fermi level are averaged over about 0.1 eV.", "r²SCAN puts grey tin, the reference for Sn, about 0.1 eV per atom too far below white tin, the metal (against the real difference in Mehl et al., arXiv:2010.07168). So a metal's formation energy can be about 0.1 eV too high for each Sn atom, as our fit to measured intermetallics also finds, with a wide scatter. That changes its energy above the hull only where elemental Sn is a competing phase.", "A partly filled 5f shell has several states in r²SCAN, and a calculation can end in one that is up to 0.1 eV per atom above the lowest, with another gap and another ranking of the magnetic orders. In our tests, r²SCAN's volumes for metals with moments on plutonium ran from 6% too small to 10% too large.", "The moments on plutonium are the spins alone, without the orbital moment, which opposes the spin and is usually as large or larger. The real moments on plutonium, and their order, may be quite different, and in many such metals they vanish. With five 5f electrons plutonium's real moment is about 1 μB at most, and with six it is zero, so a larger spin here doesn't mean a larger real moment.", "Plutonium has no stable isotope, so this crystal is radioactive.", "DFT can miss strong correlation in the 5f bands of plutonium, so the real states at the Fermi level may be quite different.", "r²SCAN can give a metal moments that are too large, or that the real one lacks, and can choose the wrong order."], "caution": "Some of these results are doubtful; see the notes after them.", "values": {"formation_energy_eV_per_atom": -0.427, "energy_above_hull_meV_per_atom": 0, "cohesive_energy_eV_per_atom": 3.68, "band_gap_eV": 0.0, "states_at_fermi_level_per_eV_per_atom": 0.93, "unenhanced_sommerfeld_coefficient_mJ_per_K2_per_mol_of_atoms": 2.19, "density_g_per_cm3": 9.77, "volume_Å3_per_atom": 25.5, "magnetic_order": "antiferromagnetic", "kind_of_order_is_decided_in_this_method": true, "net_moment_μB_per_formula_unit": 0.0, "formation_energy_with_spin_orbit_eV_per_atom": -0.403, "band_gap_with_spin_orbit_eV": 0.0, "states_at_fermi_level_with_spin_orbit_per_eV_per_atom": 0.99, "dimensions_of_bonding": 3, "is_polar": false, "nearest_neighbours_Å": {"Pu–Sn": 3.3}, "neighbours": {"Pu": "12 Sn at 3.30 Å [cuboctahedron]", "Sn": "4 Pu at 3.30 Å and 8 Sn at 3.30 Å [cuboctahedron]"}, "lowest_mixture_of_other_formulas": [{"formula": "Pu2Sn5", "space_group": "Cmmm", "share_of_atoms": 0.875, "formation_energy_eV_per_atom": -0.463, "structure_is_by_analogy": true}, {"formula": "Sn", "share_of_atoms": 0.125}], "energy_above_that_mixture_meV_per_atom": -22}, "measured": ["Measured at an unlisted temperature: a = 4.630 Å (International Conference on Peaceful Uses of Atomic Energy, Geneva 1958: Proceedings 8, 826, 1955; COD 1537745). The relaxed volume is 2.8% larger.", "Measurements find no magnetic order (quoted by Wang et al., arXiv:1304.1833, 2013).", "Measured: density 9.96 g/cm³ (AuCu3 type, X-ray density).", "Measured: density 9.96 g/cm³ (AuCu3 type, from X-ray cell).", "Measured: volume 24.81 Å³/atom (diffraction)."], "structure": {"cell": {"a": 4.672}, "sites": [["Pu", "1a", 0, 0, 0], ["Sn", "3c", 0, 0.5, 0.5]], "relaxed_in": "r²SCAN", "before_relaxation": {"source": "a measured one from the Crystallography Open Database", "space_group": "Pm-3m", "cell": {"a": 4.63}, "sites": [["Pu", "1a", 0, 0, 0], ["Sn", "3c", 0, 0.5, 0.5]]}}, "notes_on_the_results": {"notes": ["The formation energy is relative to distorted δ-Pu (not its usual form, antiferromagnetic in r²SCAN, unlike the real metal) and grey Sn.", "Learned potentials relaxed some other structures of this formula and put them higher, and DFT didn't calculate them. The nearest is in space group P6_3/mmc, and is estimated to lie about 105 meV per atom higher.", "The relaxed crystal is itself among the listed phases, one from the Materials Project, and the Materials Project or the COD lists a sample in its space group.", "In its magnetic order, a distortion strains the crystal by up to 1.0%, which is averaged out in the structure that is given."]}, "run_times": {"relaxation_and_ground_state": ["r²SCAN single point, 9 runs (spin-polarised): from 5 s (4 atoms, 5×5×5 k-mesh) to 47 s (8 atoms, 250 k-points, light settings) on 4 vCPUs (AMD EPYC), summing to 3.8 min.", "r²SCAN relaxation (4 atoms, 500 k-points, spin-polarised, 4 steps): 33 s on 4 vCPUs (AMD EPYC).", "r²SCAN relaxation, 3 runs (spin-polarised): from 27 s (8 atoms, 180 k-points, 5 steps) to 37 s (4 atoms, 2,048 k-points, 4 steps) on 16 vCPUs (AMD EPYC), summing to 99 s.", "r²SCAN single point with band energies (8 atoms, 432 k-points, bands at 128 k-points, spin-polarised): 25 s on 16 vCPUs (AMD EPYC).", "r²SCAN single point with density of states (8 atoms, 108 k-points, 864-point k-mesh for the density of states, spin-polarised): 11 s on 16 vCPUs (AMD EPYC).", "r²SCAN+SOC single point with density of states (8 atoms, 108 k-points, 864-point k-mesh for the density of states): 3.0 min on 16 vCPUs (AMD EPYC).", "Together these used 1.7 vCPU-hours."]}}